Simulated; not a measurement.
{"fragment": "H", "formula": "H", "covered_by": "H*, 18 in the cell, or 11.7 a nm²", "face": "NbSi₂(10-12)", "about": "Part of a network of reactions for the thermal atomic layer deposition of NbSi2 on itself. The slab was cut from the crystal at rev-vdW-DF2's lattice (a = 4.810, c = 6.607 Å), and is 7.6 Å thick, with its lowest 52% of atoms held and Si outermost. In rev-vdW-DF2 it had the lowest surface energy, by only 1 to 3%, of 24 endings of 6 low-index faces that aren't polar, each in its smallest cell, at chemical potentials midway between those of the film's equilibria with its two neighbouring solids. In rev-vdW-DF2's tests of this slab with Cl, CO and an adatom, a finer k-mesh than the energies' moved an energy of adsorption by up to 0.006 eV (0.5%), a wider cell (where the site was the same) by 0.01 eV (1.0%), and more held layers by 0.03 eV (2.5%), where the percentages are of those energies' mean size.", "method": "Plane-wave PAW DFT in our DFT code. rev-vdW-DF2 made the structures and vibrations, from starts that learned potentials proposed, and r²SCAN+rVV10, optB88-vdW and RPBE are single points on those structures. optB88-vdW is close kin to rev-vdW-DF2, so their agreement shows little. RPBE has no dispersion, so it binds large fragments too weakly, to the slab and to each other. A star marks what is adsorbed. Energies are electronic, with no zero-point energy unless they say so. PET-MAD ran with D3 dispersion. The slab is Nb27Si60, with its lowest 45 atoms held, in a cell of 1.53 nm² by 22.5 Å, with a dipole correction. Its k-mesh is 2×2 shifted for structures and 3×3 shifted for energies, which are extrapolated from a Gaussian smearing of 0.2 eV. Each energy had a search for lower electronic states. rev-vdW-DF2's also tested for a magnet, and the other methods have spin only where it found one. In a bond or a structure the slab's atoms are marked (s) and the layer's (l), and z is from the slab's highest atom under the layer alone. Atoms count as bonded within 1.22 times the sum of their covalent radii plus 0.1 Å, and hollows of different stacking aren't told apart. Wavenumbers are with the slab held still, so by the reduced mass the stretch of a bond to one of its atoms is too low, by up to about half where that atom is much the lighter. The layer is held still too, so the stretch of a heavy atom's bond to one of its light atoms can be several times too low. The layer's copies are spectators, and whatever the equation names is added to them. Every structure has that same count, which stay whole on the slab but are arranged anew, and its energy is taken against the layer alone, as its own search arranged it, which needn't be the lowest way. What is added can squeeze the spectators into the rest of a small cell, which can cost more than on a wide face at this coverage. Only a metal atom that is added, bare or in a complex, may bond to spectators, and not if one of its ligands is their like. Any other bond to one counts as another species, and so as another step. Whether such a layer would form, or last at a process's temperature, isn't tested here.", "the_layer_alone_in_rev-vdW-DF2": {"copies_by_their_bonds": {"H to 1 Nb and 1 Si": 15, "H to 1 Si": 3}}, "known_errors": ["Against 9 binding energies of H, O and small molecules on Ru, Rh and Ir, derived from measurements, the mean absolute error was 0.33 eV (29% of the mean size) in rev-vdW-DF2, 0.49 (43%) in r²SCAN+rVV10, 0.33 (29%) in optB88-vdW and 0.29 (25%) in RPBE. In rev-vdW-DF2, all of them were too strong. RPBE's error is mostly that of NH₃ and two alkanes, which it binds too weakly or not at all. In rev-vdW-DF2, 7 differences between them of over 0.2 eV (0.61 on average) were 25% off, and 100% had the right sign. So rev-vdW-DF2 missed our pass mark (0.2 eV and 25%, with differences under 50% off and 85% right in sign). Trends between faces are barely tested. No measured case had a halogen, a precursor or a large ligand, or was on Mo or a compound.", "That check is of clean faces. Among spectators only two values were checked, water's binding among O on Ru and CO's barrier to burning among O on Rh (with 0.44 of a layer, against the measured 0.5), and the mean absolute error was 0.18 eV (20% of the mean size) in rev-vdW-DF2, 0.33 (37%) in r²SCAN+rVV10, 0.18 (21%) in optB88-vdW and 0.27 (30%) in RPBE. These are too few for a pass.", "A lower arrangement may exist. A fragment that is no step's reactant has seldom had such a start.", "Of 161 random states and tops on covered faces, a search twice as long from another seed found one lower by over 0.1 eV for 29 (18%), by 1.12 eV at most, and only a higher one for 25. It found one for 1 of the 2 that had none.", "In 14 random cases with no spin in the narrower cells, VASP's r²SCAN+rVV10 gave the saddles' heights over their two ends within 0.008 eV of this program's on average (1.0% of their mean size), and 0.04 eV at worst."], "search": "The learned potential PET-MAD relaxed 62 starts, and then 32 changes to the lowest. Some were set aside, as a spectator rose out of contact with the slab (3 starts). Another learned potential relaxed the lowest again. DFT relaxed 5 of the proposed structures.", "reaction": "0.5 H2(g) → H*", "its_energy_eV": {"covered": {"rev-vdW-DF2": 0.07, "r²SCAN+rVV10": 0.04, "optB88-vdW": 0.06, "RPBE": 0.17, "range": "0.13 eV, of values near zero (0.03 eV without RPBE)", "signs": "agree"}, "clean": {"rev-vdW-DF2": -0.45, "r²SCAN+rVV10": -0.54, "optB88-vdW": -0.42, "RPBE": -0.32}}, "rise_from_the_clean_face_eV": {"rev-vdW-DF2": 0.52, "r²SCAN+rVV10": 0.58, "optB88-vdW": 0.49, "RPBE": 0.49, "range": "0.09 eV, 17% of their mean size (0.09 eV without RPBE)", "signs": "agree"}, "in_rev-vdW-DF2": {"bonded": "H to 1 Nb and 1 Si", "bonded_on_the_clean_face": "H to 1 Nb and 1 Si", "bonds_to_the_slab_Å": {"H1–Si(s)": [1.67], "H1–Nb(s)": [1.94]}, "bader_charge_e": -0.55, "work_function_eV": {"the_layer_alone": 4.49, "with_it": 4.42}, "wavenumbers_cm-1": "584 1193 1339", "to_the_nearest_spectators_Å": ["H1–H(l) 1.95", "H1–H(l) 2.43", "H1–H(l) 2.51"], "structure_Å": "H1 0.00 0.00 0.66; Nb(s) -0.74 -1.02 -0.82; Si(s) 0.16 1.37 -0.27; H(l) 0.08 -1.95 0.58; H(l) 1.17 2.13 0.71; H(l) -2.05 -1.45 0.68"}, "run_times": ["a search for a fragment's layers with the learned potential PET-MAD (123 atoms): 2,771 s on 16 vCPUs (AMD EPYC).", "anneals by molecular dynamics, and relaxations with a learned potential, and not DFT (105 atoms): 118 s on one shared H100.", "relaxations with a learned potential, and not DFT, 2 runs (105 to 106 atoms): 1 s each on one shared H100.", "rev-vdW-DF2 relaxation of a slab in our DFT code, 10 runs (105 to 106 atoms): 49 to 215 s each on 16 vCPUs (AMD EPYC, Intel Xeon).", "rev-vdW-DF2 single point on a slab in our DFT code, with a search for lower electronic states, 4 runs (105 to 106 atoms): 19 to 305 s each on 16 vCPUs (AMD EPYC, Intel Xeon).", "a search for a fragment's poses with the learned potential PET-MAD (88 atoms): 64 s on 16 vCPUs (AMD EPYC).", "a search for a fragment's poses among spectators with the learned potential PET-MAD (106 atoms): 357 s on 16 vCPUs (Intel Xeon).", "r²SCAN+rVV10 single point on a slab in our DFT code, with a search for lower electronic states, 2 runs (105 to 106 atoms): 119 to 126 s each on 16 vCPUs (AMD EPYC).", "optB88-vdW single point on a slab in our DFT code, with a search for lower electronic states, 2 runs (105 to 106 atoms): 35 to 37 s each on 16 vCPUs (AMD EPYC).", "RPBE single point on a slab in our DFT code, with a search for lower electronic states, 2 runs (105 to 106 atoms): 33 to 49 s each on 16 vCPUs (AMD EPYC, Intel Xeon).", "rev-vdW-DF2 force constants of an adsorbate by finite differences in our DFT code (106 atoms): 74 s on 16 vCPUs (AMD EPYC)."]}